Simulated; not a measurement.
{"material": "amorphous Co₇₇Si₁₃P₁₀", "nominal_atomic_percent": {"Co": 77.0, "P": 10.0, "Si": 13.0}, "how_its_cells_were_made": "The learned potential PET-OMat-S 1.0 cooled 4 melts of about 100 atoms (starting temperature 1500 to 1800 K) at 17 to 20 K/ps, with its pressure corrected to DFT's, to 45% of their starting temperature, and then to 300 K in a few ps. VASP, in r²SCAN at one k-point, with collinear spin from a ferromagnetic start, then relaxed each glass's atoms and volume at 0 K. So fast a quench leaves more disorder than a real glass has, and the composition may really crystallise or unmix.", "cell": "Number 2 of 4. One cell's values scatter about the glass's.", "atoms_in_the_cell": {"Co": 78, "P": 10, "Si": 13}, "structure": {"method": "A learned potential's quench, relaxed in r²SCAN by VASP.", "cubic_cell_side_angstrom": 10.347, "positions_angstrom": {"Co": [[4.64, 8.03, 0.03], [7.07, 8.39, 7.75], [10.03, 2.16, 6.97], [3.94, 3.16, 8.99], [9.93, 0.18, 5.58], [5.71, 6.42, 1.85], [8.07, 3.71, 7.54], [1.26, 3.32, 2.33], [6.35, 3.87, 9.2], [10.01, 1.42, 1.64], [4.81, 4.92, 7.6], [4.96, 8.54, 2.72], [8.85, 3.64, 5.36], [8.01, 2.87, 0.59], [9.75, 8.34, 7.09], [0.55, 8.39, 9.63], [1.56, 4.38, 10.19], [4.84, 2.34, 2.95], [6.83, 4.85, 5.78], [1.95, 9.33, 7.5], [9.5, 9.54, 3.15], [0.99, 4.53, 6.28], [3.54, 10.29, 3.92], [3.73, 3.05, 0.89], [6.64, 9.9, 9.62], [5.58, 8.83, 5.1], [5.28, 6.79, 6.28], [9.71, 7.76, 4.69], [8.58, 4.96, 9.51], [7.67, 1.78, 8.79], [7.76, 0.18, 1.63], [7.97, 5.41, 1.53], [2.74, 9.25, 1.24], [3.99, 4.65, 2.49], [10.17, 6.23, 0.55], [3.28, 8.04, 5.69], [1.47, 6.57, 4.4], [8.78, 8.32, 0.89], [4.18, 5.44, 10.2], [8.51, 10.27, 7.67], [3.84, 0.65, 10.07], [0.89, 7.79, 2.11], [4.75, 4.19, 4.96], [5.91, 4.16, 1.04], [2.44, 4.41, 4.24], [8.42, 5.74, 4.05], [1.93, 0.99, 5.92], [3.14, 5.69, 6.09], [9.1, 0.17, 10.0], [6.91, 6.79, 10.1], [3.37, 6.89, 1.71], [4.63, 9.06, 7.96], [5.9, 1.74, 0.64], [7.14, 5.91, 7.83], [2.53, 1.2, 1.91], [6.24, 0.28, 3.6], [1.37, 0.36, 9.83], [8.94, 3.45, 2.95], [6.16, 0.28, 6.94], [3.99, 6.43, 4.03], [0.98, 0.62, 3.57], [3.69, 1.19, 7.64], [9.24, 5.81, 6.67], [6.67, 2.58, 4.67], [0.53, 2.57, 4.72], [1.7, 2.45, 8.22], [5.78, 2.81, 7.01], [3.13, 7.08, 8.27], [7.82, 9.62, 5.3], [6.51, 4.41, 3.23], [7.66, 7.33, 5.78], [1.28, 9.1, 5.01], [4.65, 1.63, 5.32], [9.98, 2.4, 9.61], [3.1, 3.2, 6.37], [0.62, 6.19, 8.47], [7.46, 8.21, 3.2], [8.73, 1.29, 3.87]], "P": [[5.49, 1.41, 8.86], [1.75, 2.3, 0.25], [0.36, 9.7, 1.2], [9.31, 6.98, 2.52], [2.91, 9.12, 9.41], [3.84, 10.06, 6.11], [6.59, 8.53, 1.14], [5.34, 6.93, 8.58], [7.08, 2.21, 2.49], [0.31, 0.31, 7.94]], "Si": [[10.28, 4.11, 8.22], [1.3, 7.18, 6.58], [7.93, 1.61, 6.21], [2.03, 6.73, 10.28], [0.12, 4.76, 4.1], [1.64, 5.51, 2.09], [9.91, 4.03, 0.96], [6.21, 6.54, 4.14], [2.68, 8.28, 3.37], [2.76, 2.19, 4.01], [4.62, 0.25, 1.8], [8.9, 7.29, 9.03], [2.51, 4.79, 8.16]]}}, "density": {"method": "The volume that VASP's r²SCAN gave after the learned potential's quench.", "known_error": "Against 31 measured amorphous metals it was 3% high on average, and its root-mean-square error in a change was 9%.", "g_per_cm3": 7.9}}